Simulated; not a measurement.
{"formula": "EuRhIn", "space_group": "Pnma", "property": "Bader charges", "method": {"name": "r²SCAN, with Bader's analysis of the density", "program": "our DFT code", "known_error": "In our tests on over 100 crystals, our DFT code's and VASP's mean charges of an element differed by 0.01 e in the median, and by about 0.3 e at most, in perchlorates, where our DFT code's match a calculation with all the electrons."}, "notes": ["A Bader charge is not an oxidation state: in a salt it's usually smaller, and in an alloy it also counts how the atoms share the space.", "Our own script averages the atoms' charges, and gives any maximum of the density on a bond between two like atoms of a non-metal or metalloid to those atoms.", "Electrons between the atoms, as in an electride, count as an atom's unless the density has a maximum there.", "The remaining notes are on the crystal's structure and ground state.", "r²SCAN puts Eu's filled 4f levels too high, which narrows the gap of a compound of divalent Eu or closes it, and its volume can be 5% too small.", "r²SCAN can choose the wrong magnetic order in a metal."], "caution": "The crystal's structure or ground state is in some doubt; see the notes after the results.", "values": {"mean_charges_e": {"Eu": 1.25, "Rh": -1.29, "In": 0.05}, "mean_basin_volumes_Å3": {"Eu": 19.9, "Rh": 25.5, "In": 22.1}}, "structure": {"cell": {"a": 7.371, "b": 4.327, "c": 8.475}, "sites": [["Eu", "4c", 0.0295, 0.25, 0.1769], ["Rh", "4c", 0.2715, 0.25, 0.8722], ["In", "4c", 0.1444, 0.25, 0.5628]], "relaxed_in": "r²SCAN", "starting_structure": "a calculated one from the Materials Project"}, "ground_state": {"method": "r²SCAN", "program": "our DFT code", "energy_above_hull_meV_per_atom": 0, "magnetic_order": "ferromagnetic"}, "notes_on_the_results": {"notes": ["The remaining notes are on the crystal's structure and ground state.", "Learned potentials relaxed some other structures of this formula and put them higher, and DFT didn't calculate them, so one may still be lower."]}, "run_times": {"this_property": ["Our DFT code, r²SCAN single point with Bader charges (12 atoms, 384 k-points, spin-polarised): 63 s on 16 vCPUs (AMD EPYC)."]}}